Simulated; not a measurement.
{"formula": "Na2AuSb", "space_group": "Cmcm", "property": "point defect", "of": {"defect": "interstitial H"}, "method": {"name": "r²SCAN+rVV10 supercell at one k-point, searched from several starting structures in PBEsol, corrected for its size, and set against HSE06's band edges", "program": "VASP 6.6.1, with our DFT code for the band edges and the permittivity, and pydefect 0.10.1 for the correction", "known_error": "Hydrogen's levels were 0.07 eV from measured ones on average in eight semiconductors; formation energies were 0.5 eV off for Schottky and Frenkel pairs, nearly all in halides, and a like calculation of neutral oxygen vacancies was 0.8 eV off."}, "notes": ["Charges from +1 to −1 were calculated, in a supercell of 48 atoms whose images lie 10.9 Å apart. There, at one mean-value k-point, away from Γ, VASP relaxed eleven defect structures with PBEsol, and then, with r²SCAN+rVV10, the best at each charge that the defect held. A relaxation stops, often at its first step in the second functional, once it is predicted to gain under 4 meV more in the first or 8 meV in the second, and that gain is counted. One that runs out of steps may have up to 50 meV left. The size correction (after Kumagai and Oba) uses a static permittivity of 11 to 29 by axis.", "H₂ is taken as no richer than at 1000 K and 1 bar, and all else is at 0 K.", "The remaining notes are on the crystal's structure and ground state.", "Without spin–orbit coupling, a narrow gap in r²SCAN+rVV10 of a compound of Sb, Te, Hg or Tl can be too wide as well as too narrow.", "With spin–orbit coupling a gap in r²SCAN+rVV10 is usually too narrow, so it needn't be nearer the real one than the gap without."], "caution": "Some of these results are doubtful; see the notes after them.", "values": {"host_band_gap_eV": 0.67, "stable_charges": [1, -1], "further_charges_may_be_stable": true, "transition_levels": [{"charges": "+1/-1", "above_valence_band_eV": 0.61, "below_conduction_band_eV": 0.06}], "formation_energy_with_fermi_level_at_valence_band_top_eV": {"+1": 1.18, "0": 1.79, "-1": 2.4}, "formation_energy_with_fermi_level_in_mid_gap_eV": 1.51, "growth_for_these_energies": {"favours_the_defect": "most", "chemical_potentials_from_elements_at_0_K_eV": {"H": -0.71}, "in_equilibrium_with": ["H₂ gas at 1000 K and 1 bar"]}}, "structure": {"cell": {"a": 9.181, "b": 7.519, "c": 5.82}, "sites": [["Na", "8g", 0.1784, 0.3365, 0.25], ["Au", "4a", 0, 0, 0], ["Sb", "4c", 0, 0.7019, 0.25]], "relaxed_in": "r²SCAN+rVV10", "starting_structure": "a measured one from the Crystallography Open Database"}, "ground_state": {"method": "r²SCAN+rVV10", "program": "our DFT code", "energy_above_hull_meV_per_atom": 0, "magnetic_order": "none"}, "notes_on_the_results": {"notes": ["Aligned by the mean electrostatic potential, HSE06's valence-band top lies 0.19 eV below r²SCAN+rVV10's, and its conduction-band bottom 0.02 eV below r²SCAN+rVV10's, whose gap is 0.49 eV with the supercell's settings. These values leave out spin–orbit coupling, which narrows the ground state's gap by 0.15 eV. Unless it is said below, a deep level stays put while those edges move, so its depth changes by that edge's shift.", "The level (+1/−1) takes more than one electron at once, but there the charge 0 lies 0.01 eV higher, so near that a negative U isn't shown.", "At a charge of +1, it has 1 Au at 1.80 Å, 1 Sb at 1.90 Å and 1 Na at 2.35 Å. At a charge of −1, it has 1 Au at 1.83 Å and 3 Na at 2.13 to 2.39 Å.", "The level (+1/−1) lies so near the conduction-band bottom that the charge −1 may not be stable. Only its likeliest places were calculated, so a lower one may have been missed. Only the nearest neighbours are listed, so longer bonds may be left out."]}, "run_times": {"this_property": ["Our DFT code, r²SCAN single point, 2 runs (8 atoms): 9 s (48 k-points) and 17 s (192 k-points) on 4 vCPUs (Intel Xeon).", "Our DFT code, r²SCAN single point with band energies, 2 runs (8 atoms, 120 k-points): 19 s (bands at 64 k-points) and 23 s (bands at 118 k-points) on 4 vCPUs (AMD EPYC).", "Our DFT code, HSE06 single point with band energies (8 atoms, 105 k-points, bands at 7 k-points): 1.9 min on 16 vCPUs (AMD EPYC).", "Our DFT code, r²SCAN single point with band energies (8 atoms, 108 k-points, bands at 4 k-points): 11 s on 4 vCPUs (AMD EPYC).", "Our DFT code, r²SCAN DFPT Γ-point phonons, permittivity and Born charges with their ground state (8 atoms, 192 k-points, 1,200-point k-mesh for the density and further k-points of its own for the field's response): 1.8 min on 16 vCPUs (AMD EPYC).", "pydefect, finite-size charge corrections, 11 runs: 2 to 4 s each on 4 vCPUs (Intel Xeon), summing to 29 s.", "Its runs, timed or not, include those on the perfect crystal, and any on an element, but not those behind its hull of competing phases."]}}